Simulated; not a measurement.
{"title": "InCH₃(g) + H* → InH(CH₃)*, at a surface N atom on H-covered AlN(000-1)", "sort": "insertion in a surface bond", "process": "epitaxy on AlN from the vapour, or its doping, pretreatment or contamination", "equation": "InCH₃(g) + H* → InH(CH₃)*", "surface": "H-covered AlN(000-1): the face that ends in N. Three top atoms in four bear H. The site is a surface N atom. In the equation, * marks a group on the surface.", "molecules": ["monomethylindium"], "series": [{"series": "insertion in a surface bond, as the reaction changes (crystal: AlN; face: (000-1); cover of the other sites: H; at a surface N atom, with one top atom in four uncovered)", "what_changes": "the reaction", "here": "InCH₃(g) + H* → InH(CH₃)*"}, {"series": "insertion in a surface bond, as the crystal changes (reaction: InCH₃(g) + H* → InH(CH₃)*; face: (000-1); cover of the other sites: H; at a surface N atom, with one top atom in four uncovered)", "what_changes": "the crystal", "here": "AlN"}, {"series": "insertion in a surface bond, as the face changes (reaction: InCH₃(g) + H* → InH(CH₃)*; crystal: AlN; cover of the other sites: H)", "what_changes": "the face", "here": "(000-1), at a surface N atom, with one top atom in four uncovered"}], "method": {"slab": "The slab has 8 atomic layers, and was built at the bulk's r²SCAN+rVV10 lattice constants. Its lowest two layers are held, as is the underside's ending of H on three dangling bonds in four and NH₃ on the fourth. The top's reconstruction and cover were chosen, and weren't tested against others. For this record DFT relaxed all but the 45 held atoms of the slab's 126 (Al₄₈N₅₁H₂₇), in a periodic cell of 10.75 by 10.75 Å at 120° (1.00 nm²) that is 27.5 Å high. Any DFT that went into making the slab beforehand, as for its lattice constants, was done in our DFT code, another plane-wave PAW code.", "dft": "Plane-wave PAW DFT in VASP 6.6.1, with a cutoff of 500 eV, a 2×2 mesh of k-points shifted from Γ by 0.5 and 0.5 of a step, Gaussian smearing of 0.02 eV and a dipole correction. Each gas is one molecule in a box, at the same cutoff. The PAW datasets are VASP's Al, C_GW_new, H_GW, In_d and N_GW_new, whose projectors are applied in real space on slabs. Structures were converged on r²SCAN+rVV10's own forces, to 0.03 eV/Å unless a doubt says otherwise, by our optimiser, in which a learned potential only chooses the next point. Each energy is then a single point from a fresh start, with its total moment held at a whole number. Where a closed shell on a slab had orbitals that polarise easily, or a narrow gap, a start with opposed moments was tried too, and a triplet if that won, if the gap was narrow or, in r²SCAN+rVV10, if one atom had filled and empty levels close together. A molecule with a small gap was tried at other total moments. Other methods began from r²SCAN+rVV10's moments, and on a slab kept an open shell's total. The lowest state is given, and that search can miss a lower one. The values in HSE06-D3(BJ), rev-vdW-DF2 and RPBE are such single points on r²SCAN+rVV10's structures, and not those methods' own minima or saddles. RPBE has no dispersion term, so can put a state that dispersion binds, as it does a large adsorbed molecule, far too high. Short launches in RPBE start each run, seed its spins, and print the charges of r²SCAN+rVV10's orbitals, which they then hold still. Their energies and forces, of which VASP can warn, aren't used.", "search": "Paths were searched with the potential PET-MAD (PET-MAD-S 1.6, learned from r²SCAN without spin), with D3(BJ) added. From 1 choice of reacting atoms it relaxed 112 poses with the bonds half made, tried to climb from 16 of them to saddles, and drove the bonds from 10 other starts, and found 12 paths, repeats included. 2 of the lowest paths were then tried in DFT. The record gives one that runs downhill from the gas if there is one, and otherwise the lowest, preferring those without side reactions. Each saddle has a negative curvature in DFT, and was followed down on both sides. A lower path, or another reaction altogether, may exist. Any barrier between the gas and the path's start wasn't searched for in DFT.", "zero_point_terms": "They are harmonic, from the vibrations of 10 atoms at and around the reacting bonds, with all the others held. Each is for r²SCAN+rVV10's own states, and needn't suit a method whose value is between others. DFT's are from central differences of 0.03 Å, which soften the turning of an X–H, so that a free H₂'s or HF's reads up to about 200i cm⁻¹. "}, "known_errors": ["This sort of step hasn't been checked against measurements. Where 17 of our saddles' energies from the gas were set against experiments, mostly for small molecules on silicon and metals, r²SCAN+rVV10 was off by 0.38 eV on average (70% of their mean size), and too low in 16. On the same structures the error was 0.30 eV (55%) in rev-vdW-DF2, 0.28 eV (51%) in RPBE. These checks, and any counts of repeated searches, are from calculations in our DFT code, another code. On our DFT code's structures for 81 cases, VASP's barriers and energies differed from that code's by a mean 0.016 eV in r²SCAN+rVV10 (1.4% of their mean size), by 0.009 eV or less in HSE06-D3(BJ) and RPBE (under 1%), and by 0.031 eV in rev-vdW-DF2 (3%). In the 38 quickest of 64 cases that were repeated whole, r²SCAN+rVV10's values differed by a median 0.013 eV (1%). But three of those searches ended with another path or site, and had values up to fourfold, or 1.5 eV, apart.", "In 94 random steps of this kind, a second search with two to four times the tries found a path more than 0.1 eV lower, or one with no barrier, in 6, where barriers averaged 1.0 eV. Six slower ones hadn't ended, and neither search can find a mechanism that wasn't among its routes.", "In our DFT code, a finer k-mesh moved barriers and reaction energies by under 0.01 eV on average (under 1%), and by 0.17 eV at most.", "Energies are electronic ones, extrapolated to no smearing, with no zero-point, thermal or entropy terms and no spin–orbit coupling. They hold for this slab and coverage, and the slab's size wasn't varied for this case."], "reacting_bonds": {"site_and_mechanism": "the In atom enters the N–H bond", "bonds_to_form": ["In127–N5", "In127–H125"], "bonds_to_break": ["N5–H125"]}, "outcome": "One saddle was found on the path.", "values": [{"quantity": "barrier", "definition": "The energy of the saddle less that of the path's start.", "eV": {"r²SCAN+rVV10": 1.51, "HSE06-D3(BJ)": 1.63, "rev-vdW-DF2": 1.47, "RPBE": 1.5}, "agreement": "The slab's 3 methods with dispersion span 0.16 eV, or 11% of r²SCAN+rVV10's value.", "zero_point_term_to_add_eV": {"r²SCAN+rVV10": -0.16}}, {"quantity": "saddle's energy from the gas", "definition": "The energy of the saddle less that of the reactants apart. It's negative where the saddle lies below the gas's level.", "eV": {"r²SCAN+rVV10": 0.27, "HSE06-D3(BJ)": 0.29, "rev-vdW-DF2": 0.39, "RPBE": 1.13}, "agreement": "The slab's 3 methods with dispersion agree on the sign, and span 0.12 eV, or 44% of r²SCAN+rVV10's value. RPBE, without dispersion, has the same sign as r²SCAN+rVV10.", "zero_point_term_to_add_eV": {"r²SCAN+rVV10": -0.11}}, {"quantity": "reverse barrier", "definition": "The energy of the saddle less that of the path's end.", "eV": {"r²SCAN+rVV10": 1.28, "HSE06-D3(BJ)": 1.35, "rev-vdW-DF2": 1.13, "RPBE": 1.13}, "agreement": "The slab's 3 methods with dispersion span 0.22 eV, or 17% of r²SCAN+rVV10's value.", "zero_point_term_to_add_eV": {"r²SCAN+rVV10": -0.06}}, {"quantity": "adsorption energy", "definition": "The energy of the path's start less that of the reactants apart. It's negative where the gas binds, before it reacts. Only places near the reacting sites were searched.", "eV": {"r²SCAN+rVV10": -1.24, "HSE06-D3(BJ)": -1.34, "rev-vdW-DF2": -1.08, "RPBE": -0.36}, "agreement": "The slab's 3 methods with dispersion agree on the sign, and span 0.26 eV, or 21% of r²SCAN+rVV10's value. RPBE, without dispersion, has the same sign as r²SCAN+rVV10.", "zero_point_term_to_add_eV": {"r²SCAN+rVV10": 0.05}}, {"quantity": "reaction energy", "definition": "The energy of the path's end less that of the reactants apart. It's negative where the step releases energy. The product is the minimum in which this path ends, and may not be the lowest.", "eV": {"r²SCAN+rVV10": -1.01, "HSE06-D3(BJ)": -1.07, "rev-vdW-DF2": -0.74, "RPBE": 0.0}, "agreement": "The slab's 3 methods with dispersion agree on the sign, and span 0.33 eV, or 33% of r²SCAN+rVV10's value.", "zero_point_term_to_add_eV": {"r²SCAN+rVV10": -0.05}}], "rate_constants": {"about": "log₁₀ of rates in s⁻¹ over one saddle at one site, by harmonic transition-state theory. Each takes its method's energies, and r²SCAN+rVV10's quantum vibrations of the atoms that the zero-point terms cover, with those under 50 cm⁻¹ raised to that. The spread is that of the methods with dispersion. It isn't the whole error, since tunnelling, other paths, anharmonic motion and the other atoms' entropy are left out. None is given where a barrier is too low for the theory, or from a molecule that the method binds by under 3kT. They haven't been checked against measurements, and aren't rates of growth or etching.", "tables": [{"of": "From the gas over the saddle. It's for a free site and an ideal gas at 1 Torr, and holds while adsorbed molecules mostly desorb again. None is given where they would mostly fill the site.", "rates": [{"celsius": 1100, "log10_per_second": {"r²SCAN+rVV10": 1.7, "HSE06-D3(BJ)": 1.7, "rev-vdW-DF2": 1.3, "RPBE": -1.4}, "spread_in_decades": 0.4}, {"celsius": 1350, "log10_per_second": {"r²SCAN+rVV10": 2.0, "HSE06-D3(BJ)": 2.0, "rev-vdW-DF2": 1.6, "RPBE": -0.7}, "spread_in_decades": 0.4}, {"celsius": 1600, "log10_per_second": {"r²SCAN+rVV10": 2.2, "HSE06-D3(BJ)": 2.2, "rev-vdW-DF2": 1.9, "RPBE": -0.1}, "spread_in_decades": 0.3}]}, {"of": "From the path's start over the saddle. The molecule can desorb instead, so this doesn't rank gases by how readily they react.", "rates": [{"celsius": 1100, "log10_per_second": {"r²SCAN+rVV10": 8.2, "HSE06-D3(BJ)": 7.7, "rev-vdW-DF2": 8.3, "RPBE": null}, "spread_in_decades": 0.6}, {"celsius": 1350, "log10_per_second": {"r²SCAN+rVV10": 9.0, "HSE06-D3(BJ)": 8.6, "rev-vdW-DF2": 9.1, "RPBE": null}, "spread_in_decades": 0.5}, {"celsius": 1600, "log10_per_second": {"r²SCAN+rVV10": 9.6, "HSE06-D3(BJ)": 9.3, "rev-vdW-DF2": 9.7, "RPBE": null}, "spread_in_decades": 0.4}]}, {"of": "Backwards from the path's end over the saddle.", "rates": [{"celsius": 1100, "log10_per_second": {"r²SCAN+rVV10": 8.8, "HSE06-D3(BJ)": 8.5, "rev-vdW-DF2": 9.3, "RPBE": 9.3}, "spread_in_decades": 0.8}, {"celsius": 1350, "log10_per_second": {"r²SCAN+rVV10": 9.5, "HSE06-D3(BJ)": 9.3, "rev-vdW-DF2": 10.0, "RPBE": 10.0}, "spread_in_decades": 0.7}, {"celsius": 1600, "log10_per_second": {"r²SCAN+rVV10": 10.0, "HSE06-D3(BJ)": 9.8, "rev-vdW-DF2": 10.4, "RPBE": 10.4}, "spread_in_decades": 0.6}]}]}, "notes": ["HSE06-D3(BJ)'s exact exchange is on VASP's coarser grid (PRECFOCK = Fast). "], "states": {"about": "All of these are r²SCAN+rVV10's, unless a key names another method. An atom's number is its place in the cell, and a bonded neighbour is any atom within about 1.3 times the sum of the covalent radii, which at a saddle can be a mere contact. Energies count from the surface before the step, with any arriving gas far away. An imaginary wavenumber is from DFT's curvature along a direction that the optimiser's model gave, so its size is roughly a lower limit. Stiff vibrations are the harmonic ones above 1300 cm⁻¹, of the atoms around the reacting bonds alone. A slab's gap and edges are those of the whole thin slab at its k-points, surface states and underside included, so they aren't the material's own. Those points omit Γ, so they can overstate even the slab's gap, and serve only to compare states. Where a molecule has no bound empty level, its LUMO is a state of its box. The dipole is the whole cell's, and is positive where its positive end is on top. Bader's charges are from VASP's smooth valence density, in basins that critic2 found, and in tests lay up to 0.23 e from those of our DFT code (about 6% of Si's, and 10% of H's). ", "in_order": [{"state": "the surface before the step", "is": "a minimum", "lengths_Å": {"N5–H125": 1.02}, "stiff_vibrations_per_cm": [3413], "bonded_neighbours_Å": {"N5": "H125 1.02, Al18 1.89, Al19 1.91, Al15 1.91", "H125": "N5 1.02"}, "bader_charges_e": {"N5": -2.04, "H125": 0.41}, "gap_eV": {"r²SCAN+rVV10": 3.58, "HSE06-D3(BJ)": 4.06}, "band_edges_from_the_vacuum_eV": {"r²SCAN+rVV10": {"highest_filled": -4.28, "lowest_empty": -0.69}, "HSE06-D3(BJ)": {"highest_filled": -4.77, "lowest_empty": -0.71}}, "dipole_e_Å": 1.01}, {"state": "the arriving gas", "is": "a molecule of InCH₃", "stiff_vibrations_per_cm": [1422, 1426, 2984, 3072, 3075], "bonded_neighbours_Å": {"In127": "C128 2.24"}, "bader_charges_e": {"In127": 0.51}, "homo_lumo_gap_eV": {"r²SCAN+rVV10": 2.74, "HSE06-D3(BJ)": 3.21}}, {"state": "the path's start", "is": "a minimum", "energy_eV": -1.24, "lengths_Å": {"In127–N5": 3.69, "In127–H125": 3.08, "N5–H125": 1.03}, "stiff_vibrations_per_cm": [1433, 1447, 2965, 3041, 3080, 3339], "bonded_neighbours_Å": {"N5": "H125 1.03, Al18 1.88, Al15 1.90, Al19 1.91", "H125": "N5 1.03", "In127": "C128 2.27, N1 2.41"}, "bader_charges_e": {"N5": -2.07, "H125": 0.42, "In127": 0.46, "sum over the atoms from the gas": -0.07}, "gap_eV": {"r²SCAN+rVV10": 2.14, "HSE06-D3(BJ)": 2.63}, "dipole_e_Å": 0.4, "other_bonds_since_the_reactants": "N1–In127 formed"}, {"state": "the saddle", "is": "a saddle", "energy_eV": 0.27, "lengths_Å": {"In127–N5": 3.34, "In127–H125": 1.81, "N5–H125": 1.84}, "angles_deg": {"H125–N5–In127": 24, "N5–H125–In127": 132}, "imaginary_wavenumber_per_cm": 628, "stiff_vibrations_per_cm": [1329, 1433, 1443, 3005, 3086, 3131], "bonded_neighbours_Å": {"N5": "Al18 1.82, Al15 1.83, Al19 1.85", "H125": "In127 1.81", "In127": "H125 1.81, C128 2.18, N1 2.20"}, "bader_charges_e": {"N5": -2.21, "H125": -0.07, "In127": 0.93, "sum over the atoms from the gas": 0.54}, "gap_eV": {"r²SCAN+rVV10": 2.23, "HSE06-D3(BJ)": 2.82}, "dipole_e_Å": 0.95, "other_bonds_since_the_reactants": "N1–In127 formed"}, {"state": "the path's end", "is": "a minimum", "energy_eV": -1.01, "lengths_Å": {"In127–N5": 2.29, "In127–H125": 1.75, "N5–H125": 3.3}, "stiff_vibrations_per_cm": [1447, 1458, 1685, 3014, 3096, 3115], "bonded_neighbours_Å": {"N5": "Al18 1.86, Al15 1.87, Al19 1.90, In127 2.29", "H125": "In127 1.75", "In127": "H125 1.75, C128 2.18, N5 2.29, N1 2.34"}, "bader_charges_e": {"N5": -2.22, "H125": -0.39, "In127": 1.27, "sum over the atoms from the gas": 0.88}, "gap_eV": {"r²SCAN+rVV10": 3.75, "HSE06-D3(BJ)": 4.29}, "dipole_e_Å": 0.74, "other_bonds_since_the_reactants": "N1–In127 formed"}]}, "structures": {"about": "Positions in Å of the reacting groups and the atoms that hold them, with the vacuum along +z. The slab is periodic in its plane, so two bonded atoms may be printed a cell apart. The minima and saddles are r²SCAN+rVV10's.", "the path's start": "N1 1.79 0.00 16.35; N5 1.79 3.11 16.31; Al15 0.92 1.52 15.75; Al18 3.58 3.11 15.73; Al19 0.93 4.71 15.76; H125 1.79 3.06 17.34; In127 1.64 0.32 18.74; C128 2.04 -1.83 19.35; H129 1.18 -2.48 19.14; H130 2.93 -2.30 18.91; H131 2.18 -1.85 20.44", "the saddle": "N1 1.79 0.01 16.35; N5 1.79 3.08 16.31; Al15 0.93 1.59 15.72; Al18 3.53 3.12 15.75; Al19 0.96 4.66 15.81; H125 1.78 2.29 17.97; In127 1.80 0.55 18.49; C128 1.83 -1.35 19.54; H129 0.94 -1.93 19.26; H130 2.71 -1.92 19.23; H131 1.85 -1.24 20.62", "the path's end": "N1 1.79 0.09 16.39; N5 1.80 3.01 16.39; Al15 0.89 1.56 15.63; Al18 3.54 3.10 15.75; Al19 0.96 4.64 15.85; H125 0.30 1.57 18.96; In127 1.88 1.59 18.19; C128 3.66 1.49 19.43; H129 3.35 1.47 20.47; H130 4.24 0.59 19.23; H131 4.32 2.36 19.29"}, "run_times": ["relaxations with the learned potential PET-MAD and D3(BJ) (126 atoms): 33 s on 8 vCPUs (AMD EPYC).", "search for the step's paths with the learned potential PET-MAD and D3(BJ) (131 atoms): 2,710 s on 16 vCPUs (AMD EPYC).", "r²SCAN+rVV10 relaxation in VASP, with the learned potential PET-MAD choosing the steps, 2 runs (126 to 131 atoms): 336 to 678 s each on 32 vCPUs (AMD EPYC).", "r²SCAN+rVV10 single point in VASP, after a rough start in RPBE, 5 runs (126 to 131 atoms): 362 to 994 s each on 32 vCPUs (AMD EPYC, Intel Xeon).", "r²SCAN+rVV10 relaxation of a molecule in VASP, with the learned potential PET-MAD choosing the steps (5 atoms): 297 s on 8 vCPUs (Intel Xeon).", "r²SCAN+rVV10 single point of a molecule in VASP, after a rough start in RPBE (5 atoms): 162 s on 8 vCPUs (AMD EPYC).", "r²SCAN+rVV10 search for saddles and their ends in VASP, with the learned potential PET-MAD choosing the steps (131 atoms): 4,534 s on 32 vCPUs (AMD EPYC).", "rev-vdW-DF2 single point of a molecule in VASP, after a rough start in RPBE (5 atoms): 130 s on 8 vCPUs (AMD EPYC).", "RPBE single point of a molecule in VASP, after a rough start in RPBE (5 atoms): 64 s on 8 vCPUs (AMD EPYC).", "HSE06-D3(BJ) single point of a molecule in VASP, after a rough start in RPBE (5 atoms): 86 s on 8 vCPUs (AMD EPYC).", "rev-vdW-DF2 single point in VASP, after a rough start in RPBE, 4 runs (126 to 131 atoms): 296 to 432 s each on 16 vCPUs (AMD EPYC, Intel Xeon).", "RPBE single point in VASP, after a rough start in RPBE, 4 runs (126 to 131 atoms): 202 to 290 s each on 16 vCPUs (AMD EPYC, Intel Xeon).", "HSE06-D3(BJ) single point in VASP, after a rough start in RPBE, 4 runs (126 to 131 atoms): 1,282 to 4,001 s each on 32 vCPUs (AMD EPYC, Intel Xeon).", "r²SCAN+rVV10 force constants by finite differences in VASP, 4 runs (126 to 131 atoms): 4,224 to 8,792 s each on 32 vCPUs (AMD EPYC, Intel Xeon).", "r²SCAN+rVV10 force constants by finite differences in VASP (5 atoms): 729 s on 8 vCPUs (AMD EPYC)."]}